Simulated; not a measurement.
{"formula": "Sr18Ni13O42", "space_group": "P1", "property": "magnetic ground state among collinear orders", "method": {"name": "r²SCAN+U (U = 2.4 eV on Ni)", "program": "dft", "known_error": "On oxides and halides with a U in our tests, it told rightly whether a magnet has a net moment or is an antiferromagnet in 158 of 184, missed measured ordered moments by 0.3 μB on average, and gave an order to 10 of 11 that really have none. Its competing phases and elements may have used any of our builds. Put on one zero, their energies agreed within 0.13 meV per atom in nine of ten, but about one magnetic run in fifty ended in another state."}, "notes": ["The moments are spins alone, and a site's is that within a sphere whose radius is about 0.4 of its atom's shortest bond.", "A label such as Ni12 counts that element's sites, in the structure's order.", "In our tests on oxides, the gap in r²SCAN with a U missed measured ones by 0.5 eV on average, and was about as often too wide as too narrow.", "With a U, an order of the d orbitals can distort a crystal far more than it really does."], "caution": "Some of these results are doubtful; see the notes after them.", "values": {"magnetic_order": "ferrimagnetic", "kind_of_order_is_decided_in_this_method": false, "net_moment_μB_per_formula_unit": 4.0, "magnetisation_T": 0.05, "site_moments_μB": {"Ni12": 1.94, "Ni11": -0.05, "Ni6": -1.67, "Ni4": -0.04, "Ni3": 1.94, "Ni2": -0.07, "Ni13": -0.08, "O11": -0.06, "O24": -0.06, "O18": -0.06, "O41": 0.19, "O12": 0.19, "O4": 0.16, "O1": 0.17, "O15": 0.14, "O9": 0.16, "O39": 0.2, "O2": 0.19, "O31": 0.16, "O34": 0.16, "O42": 0.14, "O28": 0.16, "O21": -0.03, "O14": -0.03}, "list_of_orders": [{"order": "spins opposed in none of the Ni12–Ni3 pairs at 5.73 Å, none at 5.77 Å, none at 5.79 Å, all of the Ni3–Ni6 pairs at 6.81 Å and none at 7.82 Å", "energy_meV_per_magnetic_atom": -0.6}, {"order": "the ground state's order (spins opposed in none of the Ni12–Ni3 pairs at 5.73 Å, none at 5.77 Å, none at 5.79 Å, all of the Ni3–Ni6 pairs at 6.81 Å and all at 7.82 Å)", "energy_meV_per_magnetic_atom": -0.6}, {"order": "spins opposed in none of the Ni12–Ni3 pairs at 5.73 Å, all at 5.77 Å, none at 5.79 Å, none of the Ni3–Ni6 pairs at 6.81 Å and none at 7.82 Å", "energy_meV_per_magnetic_atom": -0.3}, {"order": "spins opposed in all of the Ni12–Ni3 pairs at 5.73 Å, none at 5.77 Å, none at 5.79 Å, all of the Ni3–Ni6 pairs at 6.81 Å and none at 7.82 Å", "energy_meV_per_magnetic_atom": -0.2}, {"order": "parallel spins", "energy_meV_per_magnetic_atom": 0}]}, "structure": {"cell": {"a": 9.461, "b": 9.463, "c": 13.138, "alpha": 68.89, "beta": 68.9, "gamma": 60.01}, "sites": [["Sr", "1a", 0, 0, 0], ["Sr", "1a", 0.0065, 0.7408, 0.8348], ["Sr", "1a", 0.0895, 0.1124, 0.6712], ["Sr", "1a", 0.1493, 0.8656, 0.5018], ["Sr", "1a", 0.2355, 0.228, 0.3287], ["Sr", "1a", 0.275, 0.947, 0.1617], ["Sr", "1a", 0.3066, 0.357, 0.0008], ["Sr", "1a", 0.3842, 0.0819, 0.8355], ["Sr", "1a", 0.4349, 0.4469, 0.6728], ["Sr", "1a", 0.5091, 0.1488, 0.5008], ["Sr", "1a", 0.5175, 0.5923, 0.3271], ["Sr", "1a", 0.5893, 0.2813, 0.1624], ["Sr", "1a", 0.643, 0.6634, 0.0009], ["Sr", "1a", 0.7248, 0.3627, 0.836], ["Sr", "1a", 0.7545, 0.7916, 0.6721], ["Sr", "1a", 0.7929, 0.5068, 0.502], ["Sr", "1a", 0.8712, 0.8739, 0.3285], ["Sr", "1a", 0.9236, 0.6343, 0.1603], ["Ni", "1a", 0.0116, 0.3676, 0.9168], ["Ni", "1a", 0.0797, 0.4373, 0.7109], ["Ni", "1a", 0.1576, 0.5117, 0.4932], ["Ni", "1a", 0.2256, 0.5822, 0.2746], ["Ni", "1a", 0.2939, 0.6522, 0.0661], ["Ni", "1a", 0.3715, 0.7282, 0.8386], ["Ni", "1a", 0.4427, 0.7988, 0.6244], ["Ni", "1a", 0.5106, 0.866, 0.4211], ["Ni", "1a", 0.5783, 0.9353, 0.2158], ["Ni", "1a", 0.728, 0.0854, 0.766], ["Ni", "1a", 0.7985, 0.1551, 0.5568], ["Ni", "1a", 0.8715, 0.2334, 0.3391], ["Ni", "1a", 0.942, 0.2998, 0.1226], ["O", "1a", 0.042, 0.5455, 0.3732], ["O", "1a", 0.0426, 0.2982, 0.2186], ["O", "1a", 0.0652, 0.2401, 0.8177], ["O", "1a", 0.0852, 0.632, 0.6166], ["O", "1a", 0.1116, 0.7683, 0.171], ["O", "1a", 0.1405, 0.1933, 0.0159], ["O", "1a", 0.1582, 0.6909, 0.9763], ["O", "1a", 0.1848, 0.4215, 0.818], ["O", "1a", 0.19, 0.7053, 0.3723], ["O", "1a", 0.2556, 0.4701, 0.1709], ["O", "1a", 0.2572, 0.7692, 0.7156], ["O", "1a", 0.2723, 0.3328, 0.614], ["O", "1a", 0.3299, 0.9924, 0.5186], ["O", "1a", 0.3334, 0.8381, 0.9751], ["O", "1a", 0.3512, 0.396, 0.3699], ["O", "1a", 0.3808, 0.9089, 0.3268], ["O", "1a", 0.41, 0.6148, 0.1703], ["O", "1a", 0.4129, 0.9235, 0.7152], ["O", "1a", 0.4386, 0.1289, 0.1409], ["O", "1a", 0.4678, 0.6851, 0.5188], ["O", "1a", 0.4802, 0.517, 0.9758], ["O", "1a", 0.5356, 0.2335, 0.8456], ["O", "1a", 0.5531, 0.0472, 0.3267], ["O", "1a", 0.5668, 0.6134, 0.7157], ["O", "1a", 0.599, 0.7968, 0.1401], ["O", "1a", 0.6126, 0.1229, 0.6583], ["O", "1a", 0.6369, 0.8237, 0.5185], ["O", "1a", 0.6751, 0.3395, 0.4583], ["O", "1a", 0.692, 0.7367, 0.3265], ["O", "1a", 0.693, 0.8927, 0.8452], ["O", "1a", 0.746, 0.4012, 0.2162], ["O", "1a", 0.7647, 0.2716, 0.6588], ["O", "1a", 0.7716, 0.9567, 0.1401], ["O", "1a", 0.8356, 0.031, 0.4593], ["O", "1a", 0.8374, 0.3139, 0.0156], ["O", "1a", 0.8766, 0.05, 0.8451], ["O", "1a", 0.8836, 0.5407, 0.8181], ["O", "1a", 0.9134, 0.9705, 0.6588], ["O", "1a", 0.9397, 0.1061, 0.2193], ["O", "1a", 0.9577, 0.4969, 0.0157], ["O", "1a", 0.9758, 0.4449, 0.6148], ["O", "1a", 0.9852, 0.1902, 0.4615]], "relaxed_in": "r²SCAN+U (U = 2.4 eV on Ni)", "starting_structure": "a calculated one from the Materials Project"}, "ground_state": {"method": "r²SCAN+U", "program": "dft", "energy_above_hull_meV_per_atom": 22}, "notes_on_the_results": {"notes": ["By their coarse meshes of k-points, the list's energies can be several meV off.", "The lowest orders that were compared lie within 1 meV per magnetic atom of each other, so in this method the crystal would order only below about 10 K, if at all, unless other pairs of spins couple more strongly.", "The crystal's relaxation began in space group R3 with 73 atoms in the primitive cell, and didn't keep that symmetry.", "Started from a learned potential's guess instead, DFT relaxes the crystal into another form, with space group R3 and 12.75 Å³ per atom, which is 3 meV per atom lower. That form is ferrimagnetic, with moments of up to 1.68 μB within atomic spheres.", "The magnetic order is undecided, since the lowest states are too close to rank with confidence. One of them has opposed spins and no net moment, and the values are for another. Spins are parallel out to 5.79 Å, and opposed in all of the Ni3–Ni6 pairs at 6.81 Å and in all at 6.86 Å.", "This is the lowest state found from 33 collinear starts. The list's distances and energies, per magnetic atom, are from rougher runs with fewer k-points, on the structure relaxed from parallel spins. With the full k-points, and relaxed only where that promised a gain, this state lies 0.6 meV per magnetic atom below parallel spins. Relaxing this order promised next to no gain, so its structure is the one to which the parallel start relaxed. The list leaves out further states, from −0.3 up. The atoms that count as magnetic here are 23% of the Ni.", "The electrons with a U may settle in several states, and this is the lowest that a search found in this cell. The orbitals with a U have less symmetry than the starting structure, and the atoms were free to follow. A run that starts from free atoms' orbitals, with high parallel spins, ends instead in a metal. Before DFT's relaxation, which may have begun from a structure that a learned potential had relaxed, that lies 3 meV per atom above the lowest state that a search of the orbitals finds."]}}